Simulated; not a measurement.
{"formula": "Pt2Au", "space_group": "I4/mmm", "property": "relaxed structure and formation energy", "method": {"name": "r²SCAN", "program": "our DFT code", "known_error": "On alloys and other crystals with few anions or none in our tests, it missed measured formation enthalpies by 0.05 eV per atom and volumes by 1.5% on average. Its competing phases and elements may have used any of our builds. Put on one zero, their energies agreed within 0.13 meV per atom in nine of ten, but about one magnetic run in fifty ended in another state."}, "notes": ["A learned potential took the relaxation's first steps, and DFT finished it. No distortion of lower symmetry was looked for, except any that an order of spins or orbitals brings, so the crystal may be unstable against one.", "The values with spin–orbit coupling rest on a further run, with no atom moved. All the others leave it out. In our tests on six compounds, our DFT code and VASP differed by 0.01 eV per atom on average in the coupling's effect on the formation energy.", "The hull is built from a list of measured and predicted phases of these elements, in the same method. Most of those were relaxed by a learned potential and then loosely by DFT, which in a few left the potential's cell as it was.", "In our tests the cohesive energies of 22 transition metals missed by 0.4 eV per atom on average, and a compound carries its elements' errors in proportion.", "The states at the Fermi level are averaged over about 0.1 eV.", "The formation energy is relative to fcc Pt and fcc Au."], "caution": "Some of these results are doubtful; see the notes after them.", "values": {"formation_energy_eV_per_atom": 0.051, "energy_above_hull_meV_per_atom": 51, "cohesive_energy_eV_per_atom": 4.88, "band_gap_eV": 0.0, "states_at_fermi_level_per_eV_per_atom": 1.19, "unenhanced_sommerfeld_coefficient_mJ_per_K2_per_mol_of_atoms": 2.81, "density_g_per_cm3": 20.32, "volume_Å3_per_atom": 15.99, "magnetic_order": "none", "formation_energy_with_spin_orbit_eV_per_atom": 0.038, "band_gap_with_spin_orbit_eV": 0.0, "states_at_fermi_level_with_spin_orbit_per_eV_per_atom": 1.0, "dimensions_of_bonding": 3, "is_polar": false, "nearest_neighbours_Å": {"Pt–Pt": 2.77, "Au–Au": 2.81}, "neighbours": {"Pt": "8 Pt (4 at 2.77 and 4 at 2.81 Å) and 4 Au at 2.87 Å [cuboctahedron]", "Au": "4 Au at 2.81 Å and 8 Pt at 2.87 Å [cuboctahedron]"}, "lowest_mixture_of_other_formulas": [{"formula": "Pt", "share_of_atoms": 0.667}, {"formula": "Au", "share_of_atoms": 0.333}], "energy_above_that_mixture_meV_per_atom": 51}, "structure": {"cell": {"a": 2.81, "c": 12.15}, "sites": [["Pt", "4e", 0, 0, 0.3297], ["Au", "2a", 0, 0, 0]], "relaxed_in": "r²SCAN", "before_relaxation": {"source": "a calculated one from the Alexandria database", "space_group": "I4/mmm", "cell": {"a": 2.836, "c": 12.266}, "sites": [["Pt", "4e", 0, 0, 0.3293], ["Au", "2a", 0, 0, 0]]}}, "notes_on_the_results": {"notes": ["Another structure of this formula, one from Alexandria in space group P-3m1, lies 13 meV per atom below the crystal. That structure has a formation energy of 0.038 eV per atom and 16.0 Å³ per atom, and is listed with 3 atoms in its primitive cell. On its own mesh of k-points, that structure's gap is zero in r²SCAN.", "No lower state came from starting with parallel or opposed spins. The first, coarse run had moments, which died in the relaxation.", "Spin–orbit coupling's change in the states at the Fermi level is so large that it may come from a sharp peak in the density of states, and is then unreliable."]}, "run_times": {"relaxation_and_ground_state": ["The learned potential PET-MAD, first guess at the structure, which DFT may not use (3 atoms): 13 s on 4 vCPUs (Intel Xeon).", "Our DFT code, r²SCAN single point, 11 runs: from 6 s (3 atoms, 675 k-points, light settings) to 31 s (6 atoms, 400 k-points, spin-polarised, light settings) on 4 vCPUs (Intel Xeon), summing to 2.5 min.", "Our DFT code, r²SCAN relaxation, 2 runs (3 atoms, 800 k-points, spin-polarised, 6 steps): 15 to 17 s each on 4 vCPUs (Intel Xeon).", "Our DFT code, r²SCAN relaxation (3 atoms, 4,608 k-points, 6 steps): 8 s on 16 vCPUs (Intel Xeon).", "Our DFT code, r²SCAN single point with band energies (3 atoms, 1,125 k-points, bands at 387 k-points): 15 s on 4 vCPUs (Intel Xeon).", "Our DFT code, r²SCAN single point with density of states (3 atoms, 3,087 k-points): 15 s on 4 vCPUs (Intel Xeon).", "Our DFT code, r²SCAN+SOC single point with density of states (3 atoms, 3,087 k-points): 24 s on 16 vCPUs (Intel Xeon).", "Together these used 24 vCPU-minutes."]}}